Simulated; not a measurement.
{"series": "Scattering at the faces of CuAl2 (θ phase), with about 16 O atoms on each nm², laid at random and annealed", "what_changes": "the face", "about": "These values are gathered from the members' own records, and the series may have further members that aren't given here. A pair of members is compared in the methods that have both. The methods disagree on it if two put it in opposite orders, each by more than any stated margin, and it's otherwise too close to tell if one is within that margin. Signs are counted likewise. A percentage is null where the mean size is within the margin. Agreement between methods doesn't show that they're right.", "quantities": [{"quantity": "drift_lost", "methods_and_checks": ["Plane-wave PAW DFT in the DFT code gave the probabilities with which the face reflects each Bloch state at the Fermi level of a half-infinite crystal into each other one. Boltzmann's equation then gave what that costs a current along the face, with the crystal's own band velocities and one mean free path for all states. Nothing is fitted. Structures were relaxed in r²SCAN (with rVV10 under a sheet), in cells about 1 nm wide, but for steps and ordered layers. A learned potential first relaxed any defects and roughness, and annealed or melted any cover that was laid at random, which may have ordered. All methods share those structures. Faces and their endings were chosen by their geometry, and not by their energies. drift_lost is 0 for a face that keeps every electron's velocity along it, and 1 for a diffuse one, and it passes 1 where electrons are turned back. One minus it is the specularity that gives a thick film the same resistivity under Fuchs' boundary condition on this crystal's own Fermi surface. That isn't the one that the free-electron formula would fit, nor the share that keeps its wavevector. The added resistivity times the thickness is for one such face on a film that is much thicker than the mean free path, and doesn't depend on that path. Both are means over the current's directions in the face, unless one is named. A point defect's cross-section is the rise in drift_lost over the flat bare face's, times the area for each defect. The atoms are frozen. Left out are roughness on scales beyond the cell, any conduction by surface states or by a covering layer itself, collisions while an electron lingers at the face, and a thin film's own quantised bands. This method missed its lab check. The main method differed from 14 measured rises in resistivity of thin single-crystal films, of 6 elemental metals, by a factor of 1.8 on average (all too low), with a guessed roughness or cover and the other face diffuse. In the one magnet it was over fourfold too low. It differed from 12 measured effects of covering or roughening a face by a factor of 2.0 on average, and on differences between one metal's covers did hardly better than predicting none. Nearly all of those measurements are from one laboratory. No compound has a firm check. Earlier calculations of scattering at faces missed too. For adsorbates in eight small cells, a cutoff of 570 eV, a thicker slab and a denser self-consistent mesh each moved drift_lost by at most 1.5%, four times the summed k-points by at most 3% (but one bare face's by 7%), and a deeper and finer relaxation by at most 6%. Cells 1.5 times as wide moved it by at most 3% for four rough faces and by +13% for an oxidised one, and raised four lone adsorbates' cross-sections by 0 to 23%. A smearing of 0.2 eV can itself change a face's reflections. Quantum wave packets, in tight-binding models fitted to DFT, were run on wide unrelaxed films 4 to 10 nm thick, with a lifetime of 15 fs. Their rise over the bulk's resistivity was the following multiple of this model's for the same finite film: 1.07 to 1.4 for rough Cu(111) and Cu(100), 1.4 to 1.6 for rough Rh(111), 1.6 to 2.4 for rough Mo(100), 0.8 to 0.9 for flat Cu(111), 1.2 to 1.3 for flat Rh(111), and 1.6 to 1.9 for flat Mo(100). On flat Cu(100) they gave a rise of 2 to 4%, where this model gives under 0.5%."], "members": [{"member": "CuAl2(110), ending in Al that lies 1.35 Å above the next layer, of Al (cut 1)", "note": "Its two samples' drift_lost differs by 0.16.", "r²SCAN": 0.708, "PBEsol": 0.702, "LAK": 0.713}, {"member": "CuAl2(100), ending in Al that lies 1.09 Å above the next layer, of Al", "note": "In this cell the flat bare face is reconstructed, with its outermost atoms 0.49 Å rms off the crystal's period. It may differ in another cell or when warm. Its two samples' drift_lost differs by 0.07.", "r²SCAN": 0.714, "PBEsol": 0.716, "LAK": 0.718}, {"member": "CuAl2(001), ending in Al", "r²SCAN": 0.807, "PBEsol": 0.801, "LAK": 0.81}], "agreement": {"margin": 0.02, "all methods": {"on_each_member's_sign": {"agree": 3, "disagree": 0}, "on_each_pair's_order": {"agree": 2, "disagree": 0, "too_close_to_tell": 1}}, "PBEsol against r²SCAN": {"on_each_member's_sign": {"agree": 3, "disagree": 0}, "on_each_pair's_order": {"agree": 2, "disagree": 0, "too_close_to_tell": 1}, "mean_difference": -0.00333, "mean_absolute_difference_as_percent_of_the_mean_size": 0.6, "mean_absolute_difference_in_changes_between_members_as_percent_of_their_mean_size": 8.1}, "LAK against r²SCAN": {"on_each_member's_sign": {"agree": 3, "disagree": 0}, "on_each_pair's_order": {"agree": 2, "disagree": 0, "too_close_to_tell": 1}, "mean_difference": 0.004, "mean_absolute_difference_as_percent_of_the_mean_size": 0.5, "mean_absolute_difference_in_changes_between_members_as_percent_of_their_mean_size": 2.0}}}, {"quantity": "one face's added resistivity times the film's thickness, in µΩ cm nm", "methods_and_checks": ["Plane-wave PAW DFT in the DFT code gave the probabilities with which the face reflects each Bloch state at the Fermi level of a half-infinite crystal into each other one. Boltzmann's equation then gave what that costs a current along the face, with the crystal's own band velocities and one mean free path for all states. Nothing is fitted. Structures were relaxed in r²SCAN (with rVV10 under a sheet), in cells about 1 nm wide, but for steps and ordered layers. A learned potential first relaxed any defects and roughness, and annealed or melted any cover that was laid at random, which may have ordered. All methods share those structures. Faces and their endings were chosen by their geometry, and not by their energies. drift_lost is 0 for a face that keeps every electron's velocity along it, and 1 for a diffuse one, and it passes 1 where electrons are turned back. One minus it is the specularity that gives a thick film the same resistivity under Fuchs' boundary condition on this crystal's own Fermi surface. That isn't the one that the free-electron formula would fit, nor the share that keeps its wavevector. The added resistivity times the thickness is for one such face on a film that is much thicker than the mean free path, and doesn't depend on that path. Both are means over the current's directions in the face, unless one is named. A point defect's cross-section is the rise in drift_lost over the flat bare face's, times the area for each defect. The atoms are frozen. Left out are roughness on scales beyond the cell, any conduction by surface states or by a covering layer itself, collisions while an electron lingers at the face, and a thin film's own quantised bands. This method missed its lab check. The main method differed from 14 measured rises in resistivity of thin single-crystal films, of 6 elemental metals, by a factor of 1.8 on average (all too low), with a guessed roughness or cover and the other face diffuse. In the one magnet it was over fourfold too low. It differed from 12 measured effects of covering or roughening a face by a factor of 2.0 on average, and on differences between one metal's covers did hardly better than predicting none. Nearly all of those measurements are from one laboratory. No compound has a firm check. Earlier calculations of scattering at faces missed too. For adsorbates in eight small cells, a cutoff of 570 eV, a thicker slab and a denser self-consistent mesh each moved drift_lost by at most 1.5%, four times the summed k-points by at most 3% (but one bare face's by 7%), and a deeper and finer relaxation by at most 6%. Cells 1.5 times as wide moved it by at most 3% for four rough faces and by +13% for an oxidised one, and raised four lone adsorbates' cross-sections by 0 to 23%. A smearing of 0.2 eV can itself change a face's reflections. Quantum wave packets, in tight-binding models fitted to DFT, were run on wide unrelaxed films 4 to 10 nm thick, with a lifetime of 15 fs. Their rise over the bulk's resistivity was the following multiple of this model's for the same finite film: 1.07 to 1.4 for rough Cu(111) and Cu(100), 1.4 to 1.6 for rough Rh(111), 1.6 to 2.4 for rough Mo(100), 0.8 to 0.9 for flat Cu(111), 1.2 to 1.3 for flat Rh(111), and 1.6 to 1.9 for flat Mo(100). On flat Cu(100) they gave a rise of 2 to 4%, where this model gives under 0.5%."], "members": [{"member": "CuAl2(110), ending in Al that lies 1.35 Å above the next layer, of Al (cut 1)", "note": "Its two samples' drift_lost differs by 0.16.", "r²SCAN": 9.27, "PBEsol": 8.77, "LAK": 9.57}, {"member": "CuAl2(100), ending in Al that lies 1.09 Å above the next layer, of Al", "note": "In this cell the flat bare face is reconstructed, with its outermost atoms 0.49 Å rms off the crystal's period. It may differ in another cell or when warm. Its two samples' drift_lost differs by 0.07.", "r²SCAN": 10.41, "PBEsol": 10.13, "LAK": 10.67}, {"member": "CuAl2(001), ending in Al", "r²SCAN": 16.06, "PBEsol": 15.2, "LAK": 16.38}], "agreement": {"margin": 0.3, "all methods": {"on_each_member's_sign": {"agree": 3, "disagree": 0}, "on_each_pair's_order": {"agree": 3, "disagree": 0}}, "PBEsol against r²SCAN": {"on_each_member's_sign": {"agree": 3, "disagree": 0}, "on_each_pair's_order": {"agree": 3, "disagree": 0}, "mean_difference": -0.547, "mean_absolute_difference_as_percent_of_the_mean_size": 4.6, "mean_absolute_difference_in_changes_between_members_as_percent_of_their_mean_size": 8.5}, "LAK against r²SCAN": {"on_each_member's_sign": {"agree": 3, "disagree": 0}, "on_each_pair's_order": {"agree": 3, "disagree": 0}, "mean_difference": 0.293, "mean_absolute_difference_as_percent_of_the_mean_size": 2.5, "mean_absolute_difference_in_changes_between_members_as_percent_of_their_mean_size": 0.9}}}]}